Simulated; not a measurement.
{"formula": "Ti3IrPd2", "space_group": "P4/mmm", "property": "Mössbauer parameters", "of": {"nucleus": "193Ir"}, "method": {"name": "r²SCAN", "program": "our DFT code", "known_error": "These runs use our DFT code's usual PAW data, as the ground state did."}, "notes": ["The hyperfine field rests on the calculated magnetic order, leaves out its orbital and dipolar parts, which can be as large, and isn't given as a value. It has hardly been tested at this nucleus, and may be several times off.", "Spin–orbit coupling is left out, which can move the gradients at and beside Ir. In our tests it moved some heavy elements' by next to nothing, and Bi's in Bi₂Se₃ by over half.", "The gradients are those of the magnetic state, whose order, uneven filling of the orbitals or slight distortion can give a site a gradient or an asymmetry that the structure's symmetry forbids.", "The remaining notes are on the crystal's structure and ground state.", "r²SCAN can give a metal moments that are too large, or that the real one lacks, and can choose the wrong order."], "caution": "The crystal's structure or ground state is in some doubt; see the notes after the results.", "values": {"sites": {"Ir": {"isomer_shift_mm_per_s": 1.47, "quadrupole_splitting_mm_per_s": 1.11, "Vzz_1e21_V_per_m2": 7.23, "asymmetry": 0, "Vzz_axis": "along c", "contact_hyperfine_field_T": null}}}, "structure": {"cell": {"a": 2.868, "c": 11.171}, "sites": [["Ti", "1a", 0, 0, 0], ["Ti", "2g", 0, 0, 0.3423], ["Ir", "1d", 0.5, 0.5, 0.5], ["Pd", "2h", 0.5, 0.5, 0.1697]], "relaxed_in": "r²SCAN", "starting_structure": "a calculated one from the Alexandria database"}, "ground_state": {"method": "r²SCAN", "program": "our DFT code", "energy_above_hull_meV_per_atom": 38, "magnetic_order": "antiferromagnetic", "kind_of_order_is_decided_in_this_method": false}, "repeats": [{"of": "a Mössbauer calculation", "report": ["Where the record gives no value, any figure that this repeat has for it isn't a value either.", "Mössbauer parameters of ¹⁹³Ir, by VASP in r²SCAN, for the crystal at rest. Every atom is held where it was in our DFT code's calculation of the quadrupole splitting.", "Ir: quadrupole splitting +1.51 mm/s, from Vzz = +9.78 along c and η = 0.", "Vzz is in 10²¹ V/m², and the splitting is for Q = +751 mb.", "Spin–orbit coupling is left out, which can move the gradients at and beside Ir.", "By ABINIT in r²SCAN, with every atom held where it was in our DFT code's calculation, the isomer shift of ¹⁹³Ir is +1.40 mm/s at Ir. ABINIT freezes the core electrons, so it has a straight-line calibration of its own, which misses 7 measured sites by 0.18 mm/s on average.", "ABINIT's shift is for our DFT code's structure, and comes from a line of its own, fitted to nearly the same measured crystals. The number of sites follows from the structure, which the repeat holds, so it isn't checked.", "In our repeats of about 150 crystals, VASP's gradients of over 10²¹ V/m² at Os to Hg differed in size from those of our DFT code by a median 19%, and were the larger four times in five."]}], "notes_on_the_results": {"notes": ["The parameters are for atoms at rest. Velocities are for the γ ray of 73 keV. The splitting has the sign of eQVzz, for the ground level's tabulated quadrupole moment Q of +751 mb (Stone, IAEA, INDC(NDS)-0833, 2021).", "At Ir the calculation gives a contact hyperfine field of zero.", "By Löwdin's projections in our DFT code, Ir's d orbitals hold 7.97 electrons, and dxy + dx²−y² − (dxz + dyz)/2 − dz² is −0.03, with z along the axis of Vzz. These counts move charge from anions to cations, so they compare only between sites with like neighbours, and to about 0.03 electron. A positive imbalance makes Vzz more positive, but uneven p orbitals, which aren't counted, often outweigh it.", "The isomer shift is against Ir metal, from the density at the nucleus by a straight line that is fitted to the measured shifts of 7 sites. So few sites make the known error itself unsure, and five of them are complex ions, which we calculated in salts of our own choice.", "The remaining notes are on the crystal's structure and ground state.", "The magnetic order is undecided, since the lowest states are too close to rank with confidence."]}, "run_times": {"this_property": ["Our DFT code, r²SCAN single point with electric field gradients (12 atoms, 968 k-points, spin-polarised): 2.9 min on 4 vCPUs (Intel Xeon).", "Our DFT code, r²SCAN single point with electric field gradients on a coarser k-mesh as a check (12 atoms, 576 k-points, spin-polarised): 3.4 min on 4 vCPUs (Intel Xeon).", "Our DFT code, r²SCAN single point (12 atoms, 576 k-points, spin-polarised): 31 s on 16 vCPUs (AMD EPYC).", "Together these used 34 vCPU-minutes."]}}